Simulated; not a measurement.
{"formula": "Tl3VO4", "space_group": "Imm2", "property": "effective masses", "method": {"name": "r²SCAN without spin–orbit coupling or phonons, as the bare bands' conductivity masses, averaged over each edge's carriers at 300 K", "program": "The DFT code and BoltzTraP2 26.3.1", "known_error": "In our tests against HSE06 with spin–orbit coupling, r²SCAN's mean masses were 8% off for the electrons of 12 semiconductors and 13% off for the holes of nine, which were mostly too light."}, "notes": ["A carrier's mass is the harmonic mean over directions.", "The distance to the next band is the least at one k-point, among the states within 0.1 eV of the edge.", "Spin–orbit coupling on its heavy atoms can change the masses markedly.", "Coordinates of k are in the reciprocal axes of the conventional cell.", "The remaining notes are on the crystal's structure and ground state.", "A real form can lie above another if it is made at high pressure or temperature. DFT can also misrank two forms, as r²SCAN puts rutile above anatase, and hcp Co above bcc.", "In our tests on thirteen oxides of pentavalent V, the gap in r²SCAN was from 13% narrower than the measured one to 30% wider, and more often wider.", "With spin–orbit coupling a gap in r²SCAN is usually too narrow, so it needn't be nearer the real one than the gap without."], "structure": {"cell": {"a": 5.881, "b": 8.235, "c": 6.497}, "sites": [["Tl", "2a", 0, 0, 0], ["Tl", "4d", 0, 0.2351, 0.4724], ["V", "2b", 0, 0.5, 0.9577], ["O", "4c", 0.2545, 0, 0.311], ["O", "4d", 0, 0.3289, 0.1058]], "relaxed_in": "r²SCAN", "starting_structure": "a calculated one from the Materials Project"}, "values": {"electron_mass_mₑ": 1.1, "electron_masses_by_direction_mₑ": {"along a": 0.64, "along b": 0.93, "along c": 6.5}, "electron_density_of_states_mass_mₑ": 3.2, "effective_density_of_conduction_states_at_300_K_per_cm3": 1.4e+20, "conduction_bottom_at": "zone-boundary point k = (0.5, 0.5, 0.5)", "distance_to_the_next_conduction_band_eV": 0.28, "hole_mass_mₑ": 1.0, "hole_masses_by_direction_mₑ": {"along b": 0.61, "along c": 1.2, "along a": 1.8}, "hole_density_of_states_mass_mₑ": 1.7, "effective_density_of_valence_states_at_300_K_per_cm3": 5.6e+19, "valence_top_at": "zone-boundary point k = (0.5, 0.5, 0)", "distance_to_the_next_valence_band_eV": 1.03}, "ground_state": {"method": "r²SCAN", "program": "dft", "energy_above_hull_meV_per_atom": 7, "magnetic_order": "none"}, "notes_on_the_results": {"notes": ["The remaining notes are on the crystal's structure and ground state.", "The crystal lies 7 meV per atom above another structure of this formula, one from our own calculations in space group P6_3."]}, "run_times": {"this_property": ["r²SCAN single point with band energies (8 atoms, 4×4×4 k-mesh, bands at 64 k-points): 15 s on 4 vCPUs (AMD EPYC).", "r²SCAN single point with band energies, 4 runs (8 atoms, 4×4×4 k-mesh): from 9 s (bands at 257 k-points) to 19 s (bands at 278 k-points) on 16 vCPUs, summing to 53 s.", "BoltzTraP2, band interpolation and Boltzmann transport (8 atoms, 3 bands, 563 irreducible k-points): 8 s on 4 vCPUs (AMD EPYC).", "Together these used 16 vCPU-minutes."]}}